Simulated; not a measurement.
{"material": "amorphous Ta₇₂Zr₂₈ oxide", "family": "amorphous high-κ oxides", "design": {"base": "Ta", "second": "Zr", "second_percent": 28, "third": null, "third_percent": 0, "fourth": null, "fourth_percent": 0, "nitrogen": 0}, "nominal_atomic_percent": {"O": 70.24, "Ta": 21.43, "Zr": 8.33}, "method": "One cell of this glass, which learned potentials quenched from the melt and DFT then relaxed. One cell's values scatter about the glass's. Springs kept the hot anions from pairing. So fast a quench leaves more disorder than a real glass has, and the composition may really crystallise or unmix. VASP then calculated the cells in r²SCAN+rVV10 at one k-point, without spin. A cell counts as relaxed if no force is over 0.15 eV/Å. A learned potential proposes how the ions follow a strain or a field, and directions in which it slides are pinned. That can leave one cell's modulus a fifth too high. The moduli are Voigt's averages, an upper bound. Neighbours are counted within 1.32 times the cation's usual distance to its three nearest anions, and their means are over the cations. The mean bond length averages each kind of bond's median. The formation energy is from the elements' crystals and molecules, whose runs had their own cutoff and k-meshes, with no correction. The electrons' responses are plain r²SCAN's. The spectrum is of independent electrons on a finer mesh, with the empty bands raised by HSE06's shift. Tauc's line is fitted where α is 30,000 to 200,000 per cm, and no gap is given where it ends well below the cells' lowest transitions. The index is at 633 nm, from ε∞ in a finite field, with that spectrum's dispersion.", "check_against_measurements": {"summary": "Against measurements on dense films and bulk glasses of oxides and oxynitrides, this method's mean error, and its root-mean-square error in a change, were: density 1% low and 5% (45 cases); Young's modulus 18% low and 21% (29 cases); index 1% high and 3% (34 cases); dielectric constant κ 3% low and 37% (76 cases); Tauc gap 13% low and 23% (31 cases, and 1 with no value). Over amorphous materials of all sorts, they were 1% high and 2% for 50 bond lengths, and 1% high and 13% for 53 coordination numbers. No formation energy or thermal conductivity was compared.", "properties": {"density": {"bar": "met", "least_change_taken_as_resolved": "12%"}, "Young's modulus": {"bar": "missed, with an error in a change of 21% (23% among films), against a bar of 11% and 64% for predicting no change", "least_change_taken_as_resolved": "26%"}, "refractive index": {"bar": "missed, with an error in a change of 4.1% among films, against a bar of 3.5% and 19% for predicting no change", "least_change_taken_as_resolved": "7%"}, "dielectric constant κ": {"bar": "missed, with an error in a change of 37% (45% among films), against a bar of 15% and 90% for predicting no change", "least_change_taken_as_resolved": "57%"}, "Tauc gap": {"bar": "missed, with an error in a change of 23%, against a bar of 9% and 39% for predicting no change", "least_change_taken_as_resolved": "26%"}, "mean bond length": {"bar": "missed, with an error in a change of 2.7% among films, against a bar of 2% and 22% for predicting no change", "least_change_taken_as_resolved": "4%"}, "mean coordination number": {"bar": "missed, with an error in a change of 13% (15% among films), against a bar of 10% and 69% for predicting no change", "least_change_taken_as_resolved": "17%"}}}, "atoms_in_the_cell": {"O": 71, "Ta": 22, "Zr": 8}, "density_g_per_cm3": 7.59, "youngs_modulus_gpa": 126.206, "mean_coordination": 6.133, "mean_bond_length_angstrom": 2.023, "formation_energy_ev_per_atom": -3.198, "static_dielectric_constant": 21.113, "refractive_index": 2.194, "tauc_gap_ev": 4.748, "bulk_modulus_gpa": 98.542, "shear_modulus_gpa": 49.048, "electronic_dielectric_constant": 4.619, "hse06_gap_between_levels_at_gamma_ev": 4.777, "failures": [], "structure_from_the_learned_potential": {"cubic_cell_side_angstrom": 10.962, "positions_angstrom": {"O": [[9.434, 10.181, 1.475], [3.18, 1.081, 2.951], [4.228, 4.071, 3.108], [8.9, 7.507, 1.704], [7.538, 8.486, 3.886], [2.944, 2.69, 5.067], [5.674, 8.848, 5.925], [6.583, 1.416, 10.311], [3.212, 2.993, 0.042], [7.05, 10.842, 2.144], [4.678, 5.251, 0.717], [7.635, 9.72, 10.731], [7.538, 10.813, 5.004], [1.869, 10.23, 6.754], [8.461, 2.063, 1.46], [9.128, 1.186, 3.586], [10.406, 2.42, 7.776], [4.739, 10.802, 4.791], [5.73, 6.355, 4.43], [4.237, 10.381, 7.381], [0.366, 6.833, 6.51], [1.796, 4.0, 6.871], [7.046, 3.656, 7.668], [6.495, 6.627, 1.67], [8.69, 5.011, 0.821], [2.116, 9.134, 9.193], [6.424, 6.316, 7.037], [9.802, 9.017, 9.173], [10.659, 5.96, 2.783], [9.244, 0.728, 9.855], [0.406, 1.693, 5.343], [9.312, 3.479, 9.745], [3.231, 7.693, 6.057], [1.09, 3.11, 3.146], [8.098, 1.276, 7.341], [0.048, 2.174, 0.638], [3.904, 0.389, 9.844], [2.707, 1.68, 7.724], [7.672, 7.182, 10.262], [1.951, 6.174, 8.687], [1.817, 5.336, 4.662], [7.037, 4.464, 2.909], [8.053, 3.041, 5.282], [10.13, 10.399, 6.718], [2.025, 10.082, 1.113], [10.223, 9.551, 3.862], [6.126, 1.851, 3.622], [2.17, 6.953, 0.176], [4.56, 5.98, 9.305], [4.199, 4.783, 6.802], [2.206, 9.84, 4.417], [7.349, 9.908, 7.848], [1.214, 3.821, 9.675], [4.765, 8.111, 10.939], [5.305, 1.872, 6.541], [9.494, 3.732, 3.021], [8.547, 6.049, 4.545], [1.422, 8.107, 2.591], [4.902, 1.764, 1.312], [10.299, 4.256, 5.714], [4.633, 9.674, 2.272], [8.557, 7.67, 6.433], [0.515, 0.505, 2.828], [1.003, 0.739, 9.353], [2.072, 4.713, 1.381], [0.021, 8.631, 0.384], [6.795, 5.02, 9.769], [10.114, 6.569, 10.03], [3.713, 6.856, 2.641], [4.667, 3.245, 8.883], [9.077, 5.173, 7.759]], "Ta": [[8.745, 5.24, 9.947], [10.481, 2.127, 2.411], [1.059, 3.442, 5.197], [9.043, 10.518, 8.202], [0.05, 2.427, 9.614], [5.826, 6.609, 10.808], [7.942, 0.598, 0.346], [3.507, 9.528, 5.764], [5.721, 4.949, 8.052], [8.73, 3.043, 7.051], [2.505, 10.858, 8.534], [6.855, 7.515, 5.453], [0.434, 9.658, 2.011], [8.325, 10.144, 3.456], [8.838, 5.773, 2.585], [5.241, 5.615, 2.757], [4.906, 0.443, 2.922], [9.007, 8.45, 0.031], [7.735, 2.74, 3.467], [9.643, 6.127, 6.216], [3.731, 2.83, 6.738], [4.717, 1.949, 10.334]], "Zr": [[2.817, 5.057, 10.399], [3.308, 8.532, 1.358], [6.223, 0.048, 6.509], [1.677, 6.07, 2.778], [2.297, 6.032, 6.678], [0.484, 10.688, 5.16], [3.032, 2.894, 2.086], [0.918, 7.652, 9.688]]}}, "structure_relaxed_by_dft": {"cubic_cell_side_angstrom": 10.855, "positions_angstrom": {"O": [[9.35, 9.978, 1.488], [3.045, 1.104, 2.915], [3.953, 3.934, 3.115], [8.782, 7.491, 1.791], [7.19, 8.314, 3.721], [2.488, 2.215, 5.262], [5.496, 8.85, 5.759], [6.794, 1.643, 10.609], [3.417, 3.094, 10.569], [6.892, 10.58, 1.907], [4.612, 5.173, 0.801], [7.824, 9.774, 10.375], [7.533, 10.752, 4.794], [1.821, 10.423, 6.717], [9.553, 2.117, 0.572], [8.646, 1.253, 2.628], [10.556, 2.155, 7.794], [4.581, 10.773, 4.706], [5.512, 6.194, 4.468], [4.187, 10.399, 7.249], [0.366, 6.926, 6.289], [1.79, 3.978, 6.862], [7.357, 4.025, 7.328], [6.517, 6.386, 1.743], [8.609, 4.843, 0.802], [2.202, 9.077, 9.112], [6.26, 6.462, 7.075], [9.792, 8.722, 9.002], [10.421, 5.833, 2.778], [9.305, 0.649, 9.644], [10.658, 1.807, 5.078], [9.13, 3.494, 9.174], [3.149, 7.719, 6.018], [1.063, 3.306, 3.224], [7.935, 1.196, 7.415], [1.022, 2.155, 0.922], [4.167, 0.291, 9.74], [2.918, 1.868, 8.034], [7.632, 7.116, 10.227], [1.806, 6.16, 8.535], [1.682, 5.223, 4.715], [6.846, 4.314, 2.983], [8.074, 2.665, 5.34], [9.904, 10.265, 6.735], [2.078, 9.985, 1.297], [9.989, 9.442, 3.898], [6.005, 1.747, 3.503], [2.141, 6.943, 0.101], [4.505, 5.767, 9.245], [4.194, 4.692, 6.716], [1.944, 9.75, 4.367], [7.071, 9.749, 7.74], [0.959, 3.846, 9.731], [4.78, 7.988, 0.03], [5.248, 1.927, 6.241], [9.274, 3.615, 2.962], [8.343, 5.925, 4.538], [1.322, 7.878, 2.599], [4.714, 1.695, 1.234], [10.064, 4.248, 6.012], [4.527, 9.455, 2.391], [8.399, 7.799, 6.169], [0.343, 0.507, 2.923], [1.167, 0.767, 9.488], [2.014, 4.647, 1.254], [0.118, 8.725, 0.362], [6.78, 4.975, 9.675], [10.091, 6.561, 10.359], [3.562, 6.685, 2.673], [5.181, 3.034, 8.608], [9.15, 5.922, 7.984]], "Ta": [[8.732, 5.276, 9.821], [10.548, 2.186, 2.324], [0.91, 3.386, 5.255], [8.794, 10.23, 8.234], [10.844, 2.275, 9.757], [5.786, 6.455, 10.767], [8.162, 0.615, 0.507], [3.356, 9.557, 5.657], [5.768, 4.871, 7.945], [8.864, 2.831, 7.149], [2.613, 10.815, 8.534], [6.623, 7.428, 5.416], [0.488, 9.507, 2.124], [8.113, 9.832, 3.287], [8.567, 5.659, 2.571], [5.062, 5.396, 2.791], [4.755, 0.413, 2.808], [9.023, 8.333, 0.101], [7.613, 2.659, 3.603], [9.507, 6.249, 6.196], [3.655, 2.784, 6.645], [4.902, 1.932, 10.148]], "Zr": [[2.655, 5.055, 10.205], [3.264, 8.316, 1.381], [6.154, 0.076, 6.336], [1.535, 5.819, 2.772], [2.261, 6.026, 6.567], [0.283, 10.685, 5.2], [2.885, 2.75, 1.755], [0.849, 7.684, 9.506]]}}, "run_times": ["melt and quench on the learned potential PET-MAD-S 1.6 (with VASP's single points, to correct its pressure), 6 runs (101 to 104 atoms): 5,235 to 8,235 s each on 4 vCPUs (AMD EPYC).", "r²SCAN+rVV10 relaxation in VASP, 6 runs (101 to 104 atoms): 386 to 1,974 s each on 16 vCPUs (AMD EPYC, Intel Xeon).", "r²SCAN response to a field in VASP, 4 runs (101 to 104 atoms): 1,410 to 3,928 s each on 16 vCPUs (AMD EPYC, Intel Xeon).", "r²SCAN+rVV10 force constants in VASP, 4 runs (101 to 104 atoms): 585 to 1,125 s each on 16 vCPUs (AMD EPYC, Intel Xeon).", "r²SCAN+rVV10 elastic constants in VASP, 6 runs (101 to 104 atoms): 1,216 to 1,996 s each on 16 vCPUs (AMD EPYC, Intel Xeon).", "HSE06 levels in VASP, 4 runs (101 to 104 atoms): 369 to 467 s each on 16 vCPUs (AMD EPYC).", "r²SCAN optical spectrum in VASP, 4 runs (101 to 104 atoms): 696 to 1,322 s each on 16 vCPUs (AMD EPYC, Intel Xeon)."]}